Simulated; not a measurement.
{"material": "amorphous Al₅₁Si₄₉ oxide", "family": "silicate glasses and oxynitrides", "design": {"base": "Al", "second": "Si", "second_percent": 49, "third": null, "third_percent": 0, "fourth": null, "fourth_percent": 0, "nitrogen": 0}, "nominal_atomic_percent": {"Al": 18.58, "O": 63.57, "Si": 17.85}, "method": "One cell of this glass, which learned potentials quenched from the melt and DFT then relaxed. One cell's values scatter about the glass's. Springs kept the hot anions from pairing. So fast a quench leaves more disorder than a real glass has, and the composition may really crystallise or unmix. VASP then calculated the cells in r²SCAN+rVV10 at one k-point, without spin. A cell counts as relaxed if no force is over 0.15 eV/Å. A learned potential proposes how the ions follow a strain or a field, and directions in which it slides are pinned. That can leave one cell's modulus a fifth too high. The moduli are Voigt's averages, an upper bound. Neighbours are counted within 1.32 times the cation's usual distance to its three nearest anions, and their means are over the cations. The mean bond length averages each kind of bond's median. The formation energy is from the elements' crystals and molecules, whose runs had their own cutoff and k-meshes, with no correction. The electrons' responses are plain r²SCAN's. The spectrum is of independent electrons on a finer mesh, with the empty bands raised by HSE06's shift. Tauc's line is fitted where α is 30,000 to 200,000 per cm, and no gap is given where it ends well below the cells' lowest transitions. The index is at 633 nm, from ε∞ in a finite field, with that spectrum's dispersion.", "check_against_measurements": {"summary": "Against measurements on dense films and bulk glasses of oxides and oxynitrides, this method's mean error, and its root-mean-square error in a change, were: density 1% low and 5% (45 cases); Young's modulus 18% low and 21% (29 cases); index 1% high and 3% (34 cases); dielectric constant κ 3% low and 37% (76 cases); Tauc gap 13% low and 23% (31 cases, and 1 with no value). Over amorphous materials of all sorts, they were 1% high and 2% for 50 bond lengths, and 1% high and 13% for 53 coordination numbers. No formation energy or thermal conductivity was compared.", "properties": {"density": {"bar": "met", "least_change_taken_as_resolved": "12%"}, "Young's modulus": {"bar": "missed, with an error in a change of 21% (23% among films), against a bar of 11% and 64% for predicting no change", "least_change_taken_as_resolved": "26%"}, "refractive index": {"bar": "missed, with an error in a change of 4.1% among films, against a bar of 3.5% and 19% for predicting no change", "least_change_taken_as_resolved": "7%"}, "dielectric constant κ": {"bar": "missed, with an error in a change of 37% (45% among films), against a bar of 15% and 90% for predicting no change", "least_change_taken_as_resolved": "45%"}, "Tauc gap": {"bar": "missed, with an error in a change of 23%, against a bar of 9% and 39% for predicting no change", "least_change_taken_as_resolved": "26%"}, "mean bond length": {"bar": "missed, with an error in a change of 2.7% among films, against a bar of 2% and 22% for predicting no change", "least_change_taken_as_resolved": "4%"}, "mean coordination number": {"bar": "missed, with an error in a change of 13% (15% among films), against a bar of 10% and 69% for predicting no change", "least_change_taken_as_resolved": "17%"}}}, "atoms_in_the_cell": {"Al": 18, "O": 61, "Si": 17}, "density_g_per_cm3": 2.583, "youngs_modulus_gpa": 94.225, "mean_coordination": 4.229, "mean_bond_length_angstrom": 1.717, "formation_energy_ev_per_atom": -3.047, "bulk_modulus_gpa": 64.961, "shear_modulus_gpa": 37.443, "failures": [], "structure_from_the_learned_potential": {"cubic_cell_side_angstrom": 10.786, "positions_angstrom": {"Al": [[9.661, 3.322, 9.332], [6.831, 8.963, 9.616], [7.624, 10.744, 4.067], [10.633, 0.308, 0.889], [7.676, 10.148, 1.048], [9.124, 0.527, 8.989], [6.318, 1.727, 7.671], [6.92, 3.106, 4.751], [2.109, 5.008, 2.823], [4.815, 1.057, 1.367], [0.45, 6.83, 7.911], [2.006, 4.271, 5.363], [2.148, 4.79, 10.069], [7.527, 9.979, 6.641], [0.954, 9.878, 8.736], [3.799, 7.161, 1.231], [6.444, 7.985, 2.244], [2.773, 7.68, 9.45]], "O": [[3.006, 5.506, 5.98], [3.586, 8.627, 10.752], [0.613, 1.83, 1.2], [7.193, 6.807, 3.29], [10.702, 10.776, 9.904], [5.61, 2.43, 9.053], [1.754, 5.545, 8.363], [4.872, 10.719, 2.676], [7.746, 0.568, 7.726], [0.683, 3.611, 9.841], [6.994, 7.078, 9.407], [2.465, 9.474, 2.826], [7.755, 4.646, 4.952], [8.917, 0.726, 1.364], [5.513, 6.643, 0.943], [4.305, 4.542, 7.936], [8.833, 10.081, 5.39], [7.555, 8.569, 7.671], [9.619, 3.92, 6.349], [1.463, 4.399, 1.304], [10.302, 1.411, 5.61], [7.906, 5.721, 0.555], [9.046, 4.986, 2.802], [6.381, 10.34, 5.309], [10.136, 2.049, 8.12], [9.554, 6.873, 8.361], [3.861, 0.522, 0.066], [6.561, 0.882, 0.808], [3.721, 7.176, 8.067], [4.731, 8.23, 2.665], [7.517, 3.222, 1.435], [3.976, 9.744, 4.938], [8.201, 10.069, 9.998], [1.281, 3.148, 6.432], [10.669, 10.188, 7.317], [3.418, 3.624, 10.139], [7.521, 9.601, 2.757], [7.031, 3.058, 6.619], [2.769, 6.349, 10.629], [5.427, 3.718, 4.186], [0.594, 10.043, 4.645], [7.495, 5.91, 6.994], [5.853, 4.746, 9.992], [5.362, 9.759, 9.197], [0.677, 7.056, 6.221], [6.776, 8.711, 0.63], [2.78, 3.641, 3.864], [9.403, 6.639, 4.774], [7.542, 1.665, 4.046], [8.576, 1.992, 10.024], [5.034, 0.788, 6.953], [2.685, 10.074, 8.852], [0.628, 7.717, 3.553], [3.037, 6.334, 2.513], [9.739, 3.888, 0.546], [8.479, 4.26, 8.529], [0.931, 5.256, 4.235], [4.211, 1.514, 4.654], [0.08, 9.801, 1.986], [4.323, 2.524, 2.1], [1.096, 8.108, 8.948]], "Si": [[10.379, 10.593, 5.762], [0.924, 9.272, 3.239], [7.865, 1.835, 0.707], [4.233, 2.817, 3.662], [10.566, 2.636, 6.628], [0.231, 6.697, 4.735], [8.007, 7.01, 8.034], [8.499, 4.514, 1.4], [6.49, 6.025, 10.624], [3.937, 10.056, 9.898], [4.002, 9.54, 3.301], [4.814, 0.249, 5.474], [3.293, 5.733, 7.516], [8.254, 5.848, 3.973], [4.764, 3.762, 9.297], [0.508, 3.297, 0.672], [8.109, 4.357, 6.904]]}}, "structure_relaxed_by_dft": {"cubic_cell_side_angstrom": 10.762, "positions_angstrom": {"Al": [[9.635, 3.316, 9.317], [6.825, 8.944, 9.584], [7.596, 10.714, 4.05], [10.609, 0.301, 0.879], [7.668, 10.113, 1.042], [9.104, 0.53, 8.967], [6.309, 1.719, 7.668], [6.896, 3.093, 4.748], [2.093, 5.013, 2.822], [4.809, 1.056, 1.362], [0.451, 6.815, 7.902], [2.004, 4.254, 5.352], [2.148, 4.783, 10.055], [7.501, 9.955, 6.624], [0.954, 9.859, 8.704], [3.788, 7.155, 1.225], [6.431, 7.965, 2.237], [2.772, 7.673, 9.425]], "O": [[3.016, 5.483, 5.959], [3.593, 8.616, 10.724], [0.62, 1.817, 1.2], [7.18, 6.785, 3.282], [10.684, 10.759, 9.871], [5.609, 2.407, 9.061], [1.757, 5.536, 8.343], [4.849, 10.701, 2.677], [7.729, 0.564, 7.709], [0.685, 3.605, 9.813], [6.972, 7.062, 9.384], [2.452, 9.452, 2.807], [7.748, 4.621, 4.943], [8.899, 0.727, 1.368], [5.495, 6.624, 0.949], [4.306, 4.518, 7.923], [8.8, 10.064, 5.368], [7.544, 8.552, 7.658], [9.613, 3.923, 6.342], [1.464, 4.397, 1.3], [10.273, 1.412, 5.588], [7.9, 5.722, 0.559], [9.05, 4.982, 2.801], [6.353, 10.312, 5.292], [10.106, 2.038, 8.105], [9.532, 6.848, 8.342], [3.848, 0.531, 0.063], [6.543, 0.872, 0.814], [3.729, 7.16, 8.051], [4.723, 8.21, 2.663], [7.498, 3.224, 1.441], [3.945, 9.724, 4.935], [8.191, 10.048, 9.979], [1.297, 3.129, 6.429], [10.645, 10.156, 7.29], [3.417, 3.617, 10.14], [7.5, 9.562, 2.748], [7.017, 3.04, 6.609], [2.77, 6.34, 10.602], [5.41, 3.724, 4.186], [0.589, 10.028, 4.615], [7.458, 5.895, 6.969], [5.857, 4.724, 9.976], [5.364, 9.751, 9.161], [0.689, 7.056, 6.216], [6.754, 8.685, 0.619], [2.769, 3.645, 3.843], [9.374, 6.62, 4.794], [7.5, 1.657, 4.021], [8.553, 1.989, 10.003], [5.017, 0.805, 6.936], [2.686, 10.044, 8.817], [0.603, 7.694, 3.542], [2.995, 6.357, 2.505], [9.723, 3.871, 0.546], [8.453, 4.257, 8.514], [0.924, 5.243, 4.24], [4.178, 1.521, 4.639], [0.066, 9.754, 1.956], [4.33, 2.531, 2.085], [1.094, 8.092, 8.938]], "Si": [[10.349, 10.568, 5.737], [0.911, 9.242, 3.217], [7.84, 1.834, 0.712], [4.219, 2.825, 3.646], [10.55, 2.627, 6.618], [0.227, 6.683, 4.738], [7.982, 6.985, 8.015], [8.491, 4.511, 1.401], [6.478, 6.013, 10.606], [3.939, 10.044, 9.864], [3.983, 9.512, 3.297], [4.79, 0.255, 5.459], [3.298, 5.716, 7.497], [8.24, 5.829, 3.972], [4.761, 3.743, 9.291], [0.518, 3.285, 0.67], [8.091, 4.348, 6.885]]}}, "run_times": ["melt and quench on the learned potential PET-MAD-S 1.6, 2 runs (99 atoms): 3,460 to 3,721 s each on 4 vCPUs (Intel Xeon).", "r²SCAN+rVV10 relaxation in VASP, 6 runs (96 to 99 atoms): 230 to 810 s each on 16 vCPUs (AMD EPYC, Intel Xeon).", "r²SCAN response to a field in VASP, 4 runs (96 to 99 atoms): 563 to 1,043 s each on 16 vCPUs (AMD EPYC, Intel Xeon).", "r²SCAN+rVV10 force constants in VASP, 4 runs (96 to 99 atoms): 433 to 552 s each on 16 vCPUs (AMD EPYC, Intel Xeon).", "r²SCAN+rVV10 elastic constants in VASP, 6 runs (96 to 99 atoms): 531 to 950 s each on 16 vCPUs (AMD EPYC, Intel Xeon).", "HSE06 levels in VASP, 4 runs (96 to 99 atoms): 93 to 117 s each on 16 vCPUs (AMD EPYC, Intel Xeon).", "r²SCAN optical spectrum in VASP, 4 runs (96 to 99 atoms): 354 to 503 s each on 16 vCPUs (AMD EPYC, Intel Xeon).", "melt and quench on the learned potential PET-MAD-S 1.6 (with VASP's single points, to correct its pressure), 4 runs (96 atoms): 4,427 to 5,344 s each on 4 vCPUs (AMD EPYC, Intel Xeon)."]}